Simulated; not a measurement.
{"formula": "Pd5Pt6In", "space_group": "Immm", "property": "optical response and colour of a metal", "method": {"name": "r²SCAN", "program": "dft", "known_error": "In our tests on 21 metals, its reflectance near 633 nm missed the measured one by 4 percentage points in the median, but by 19 to 28 in copper, TiN and AuAl₂, and in an earlier test by 38 in VN."}, "notes": ["The spectrum is that of independent particles, without local fields or spin–orbit coupling. The free electrons' damping isn't calculated, but taken as 0.1 eV. The transitions between bands are smeared by 0.1 eV, and their lifetimes, which would smooth peaks and dips, are left out.", "A reflectance is a flat surface's at normal incidence, and the colour is that of its mirror reflection in daylight. They and ε are means over polarisations. The film is free-standing and has that mean ε, and the sunlight is AM1.5G. The sphere is far smaller than the wavelength, and a value for a range is a mean over photon energy.", "The lowest plasmon is taken as the first energy at which ε₁ rises through zero with an ε₂ under 2, or under 5 if that zero is sharp."], "values": {"unscreened_plasma_energy_of_free_electrons_eV": 4.77, "least_unscreened_plasma_energy_over_polarisations_eV": 4.47, "polarisation_of_plasmon_and_onset": "along a", "lowest_plasmon_eV": null, "interband_onset_eV": null, "reflectance_percent": {"450 nm": 65, "550 nm": 70, "633 nm": 74, "650 nm": 74}, "permittivity_at_633_nm": {"ε1": -18, "ε2": 20}, "interband_ε2": {"0.5 eV": 128, "0.75 eV": 73, "1 eV": 52, "1.25 eV": 39, "1.5 eV": 30, "2 eV": 19, "3 eV": 11, "5 eV": 4.5}, "plasmonic_quality_−ε1/ε2_at_633_nm": 0.9, "colour_CIELAB": {"L*": 87, "a*": 1, "b*": 4, "C*": 4}, "sunlight_absorbed_by_an_opaque_piece_percent": 25, "daylight_through_a_10_nm_film_percent": 21, "width_of_hyperbolic_range_eV": 0.0, "absorption_of_a_small_sphere_in_water_um2_per_um3": {"400 to 700 nm": 14, "700 to 1350 nm": 2.7}, "mean_interband_ε2_from_800_to_2500_nm": 58}, "structure": {"cell": {"a": 3.92, "b": 8.009, "c": 11.776}, "sites": [["Pd", "2a", 0, 0, 0], ["Pd", "4i", 0, 0, 0.3353], ["Pd", "4j", 0.5, 0, 0.1673], ["Pt", "4h", 0, 0.2554, 0.5], ["Pt", "8l", 0, 0.2473, 0.1678], ["In", "2d", 0.5, 0, 0.5]], "relaxed_in": "r²SCAN", "starting_structure": "a calculated one from the Alexandria database"}, "ground_state": {"method": "r²SCAN", "program": "dft", "energy_above_hull_meV_per_atom": 15, "magnetic_order": "none"}, "notes_on_the_results": {"notes": ["The free electrons' plasma energy is 4.77 eV (5.2 along a, 4.5 along b and 4.6 along c). The plasmon is given for light polarised along a, where the crystal conducts best. That polarisation's ε₁ first rises through zero at 6.01 eV, but with an ε₂ of 4.3 that is too damped to count as a plasmon. With such a loss a zero counts only if its width is under a fifth of its energy, and this one's width is more than that energy. That polarisation has no plasmon up to 24 eV.", "For light polarised along a, the ε₂ of the transitions between bands is already over 1 at 0.3 eV, the lowest energy that is looked at, so no onset is given.", "At 633 nm, depending on the polarisation, it reflects 76% along a, 71% along b and 75% along c, a contrast of 5 points.", "The absorption of a small sphere of it in water has no strong, clear peak between 0.5 and 5 eV, but rises to 103 μm² per μm³ by 5 eV. The sphere's plasmon needs ε₁ near −3.5 and a small ε₂.", "From 6.37 eV to 7.39 eV, ε₁ is negative for one polarisation and positive for another, and that is the widest of several such stretches. But to count as hyperbolic it has to be larger in size than ε₂ in both, and no such range is 0.05 eV wide. Within that stretch it comes nearest at 6.73 eV, where ε is −0.38 + 4.4i along a, 0.38 + 4.0i along b and −0.45 + 4.6i along c."]}, "run_times": {"this_property": ["r²SCAN single point with independent-particle optics (12 atoms, 324 k-points, 162-point k-mesh for the optics, 220 bands, k·p interpolation between the k-points): 2.9 min on 4 vCPUs (AMD EPYC)."]}}